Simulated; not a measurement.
{"title": "HF breaking the last Si–N back bond of (*N)SiCl₃, on β-Si₃N₄(0001) with 6.0 Cl and 6.0 NH per nm² (after 2 HCl)", "sort": "cleavage of the last back bond", "process": "chemical etching, by neutral molecules or atoms in a vacuum, with no ions, light or solvent", "equation": "(*N)SiCl₃ + HF(g) → *NH + SiCl₃F(g)", "notation": "A star marks an atom that is bound to the rest of the solid, a dot a dangling bond, and (g) one molecule or atom in the gas.", "surface": "β-Si₃N₄(0001) with 6.0 Cl and 6.0 NH per nm². The surface had already been through (*N)₂(*NH)SiCl + HCl(g) → (*N)₂SiCl₂···*NH₂. Then came (*N)₂SiCl₂ + HCl(g) → (*N)SiCl₃ + *NH. Each earlier step gave the lowest such product that a search found, whatever its barrier.", "molecules": ["HF, hydrogen fluoride"], "series": [{"series": "A molecule breaks one of a surface atom's bonds (the proton's relay: none; the surface: β-Si₃N₄(0001) with 6.0 Cl and 6.0 NH per nm²; the site: 1; the bond: to *N (a back bond); the atom's end groups: Cl₃; the atom's bonds to the solid: 1; the earlier steps: 2 × HCl)", "what_changes": "the etchant", "here": "HF"}, {"series": "A molecule breaks one of a surface atom's bonds (the etchant: HF; the proton's relay: none; the atom's end groups: Cl₃; the atom's bonds to the solid: 1; the earlier steps: 2 × HCl; the kind of bond: one to the solid)", "what_changes": "the surface and its site", "here": "β-Si₃N₄(0001) with 6.0 Cl and 6.0 NH per nm²; site 1; (*N)SiCl₃; bond to *N (a back bond)"}, {"series": "A molecule breaks one of a surface atom's bonds (the etchant: HF; the proton's relay: none; the surface: β-Si₃N₄(0001) with 6.0 Cl and 6.0 NH per nm²; the site: 1; the atom's end groups at first: Cl; the kind of bond: one to the solid; the earlier steps' gas: HCl)", "what_changes": "the number of earlier steps on that atom, and where an atom has unlike bonds the one that breaks", "here": "2, (*N)SiCl₃, bond to *N (a back bond)"}], "method": {"slab": "The slab was cut from the bulk crystal, with five atomic planes. Its lowest layers are held at the bulk's places, and their cut bonds are capped with H. Its top was annealed with the learned potential PET-MAD-S 1.6, and r²SCAN+rVV10 then chose among several forms. For this record DFT relaxed all but the 60 held atoms of the slab's 145 (Si₄₅N₆₀H₂₉Cl₁₁), in a periodic cell of 13.16 by 13.16 Å at 120° (1.50 nm²) that is 25 Å high. The cell's sides and the held atoms' places were set beforehand, with our DFT code, another plane-wave PAW code.", "dft": "Plane-wave PAW DFT in VASP 6.6.1, with a cutoff of 500 eV, the Γ point alone, Gaussian smearing of 0.01 eV and a dipole correction. Each gas is one molecule in a box, at the same cutoff. The PAW datasets are VASP's Cl_h, F_GW_new, H_GW, N_GW_new and Si, whose projectors are applied in real space on slabs. Structures were converged on r²SCAN+rVV10's own forces, to 0.03 eV/Å unless a doubt says otherwise, by our optimiser, in which a learned potential only chooses the next point. Each energy is then a single point from a fresh start, with its total moment held at a whole number. Where a closed shell on a slab had orbitals that polarise easily, or a narrow gap, a start with opposed moments was tried too, and a triplet if that won, if the gap was narrow or, in r²SCAN+rVV10, if one atom had filled and empty levels close together. A molecule with a small gap was tried at other total moments. Other methods began from r²SCAN+rVV10's moments, and on a slab kept an open shell's total. The lowest state is given, and that search can miss a lower one. The values in HSE06-D3(BJ), rev-vdW-DF2 and RPBE are such single points on r²SCAN+rVV10's structures, and not those methods' own minima or saddles. RPBE has no dispersion term, so can put a state that dispersion binds, as it does a large adsorbed molecule, far too high. Short launches in RPBE start each run, seed its spins, and print the charges of r²SCAN+rVV10's orbitals, which they then hold still. Their energies and forces, of which VASP can warn, aren't used. HSE06's exact exchange is on VASP's coarser grid (PRECFOCK = Fast), which by an estimate puts about 1% of such cases off by 0.02 to 0.05 eV, or over 10% of a small value.", "search": "Paths were searched with the potential PET-MAD (PET-MAD-S 1.6, learned from r²SCAN without spin), with D3(BJ) added. From 1 choice of reacting atoms it relaxed 108 poses with the bonds half made, tried to climb from 14 of them to saddles, and drove the bonds from 10 other starts, and found 19 paths, repeats included. 3 of the lowest paths were then tried in DFT. The record gives one that runs downhill from the gas if there is one, and otherwise the lowest, preferring those without side reactions. Each saddle has a negative curvature in DFT, and was followed down on both sides. A lower path, or another reaction altogether, may exist. Any barrier between the gas and the path's start wasn't searched for in DFT. Beside those counts, a second search from 31 new starts, with another learned potential, offered DFT one further path. The lowest product was also sought by a second search, from new starts. Adsorbed forms were then sought again, by 114 relaxations on PET-MAD, this time also keeping those in which a proton passes to a base. Some began on the nearby NH₂ groups, which was only tried for hydrogen halides. DFT relaxed none of the new forms.", "clusters": "A value “on a cluster” is the slab's in HSE06-D3(BJ), plus the named method's less HSE06-D3(BJ)'s on H7Cl3FNSi3, which is cut from each structure around the reacting atoms, with H on its 6 cut bonds. A gas is its own cluster. Those runs are PySCF's, all-electron and scalar-relativistic (X2C), with density fitting and no counterpoise correction. The functionals are in x2c-TZVPPall with added diffuse functions, and the VV10 and rVV10 terms are evaluated on densities that were converged without them. CCSD(T) is on restricted Hartree–Fock orbitals in x2c-TZVPPall, with a frozen core, and without the empty natural orbitals that MP2 and HSE06 hardly fill. MP2 adds those orbitals and the step to x2c-QZVPPall with diffuse functions, without extrapolating. Whatever the cluster leaves out, such as most of a molecule's binding by dispersion, stays the hybrid's. As a test of the cut, the change from r²SCAN+rVV10 to HSE06-D3(BJ) in the barrier differs by 0.01 eV between cluster and slab, or 1% of that value. In six steps of deposition, ωB97M-V's values on a cluster lay a mean 0.07 eV (6%) from its values on the whole slab in our DFT code, mostly binding more, and 0.19 eV (25%) for one adsorption.", "zero_point_terms": "They are harmonic, from the vibrations of 9 atoms at and around the reacting bonds, with all the others held. DFT's are from central differences of 0.03 Å, which soften the turning of an X–H, so that a free H₂'s or HF's reads up to about 200i cm⁻¹. "}, "known_errors": ["Where 17 saddles from the same search were set against experiments, mostly for small molecules on silicon and metals, r²SCAN+rVV10's energy from the gas was off by 0.38 eV on average (70% of their mean size), and too low in 16. Against seven measured activation energies of eliminations from silanes, halodisilanes and germanes in the gas, r²SCAN+rVV10 with zero-point terms was off by 0.18 eV on average (8%), and missed our mark on the changes between like reactions (0.28 eV off, or about 100% of their mean size). On those molecules ωB97M-V (7%) and CCSD(T) (5%) met our marks. The highest step of one atom's removal didn't predict the measured activation energies of eight whole etches of Si and SiO₂, and missed our mark. Three of those, all by halogens or their atoms, had a stage for which no path to a stable product was found, and the other five were off by 0.8 eV on average (about 80%). These checks, and any counts of repeated searches, are from calculations in our DFT code, another code. The quickest 26 of 28 steps that were searched afresh in both codes had the same sort of outcome, though in one a search found only a part of the path. Their r²SCAN+rVV10 barriers and other energies differed by a mean 0.018 eV (under 2%), and by at most 0.05 eV but for two reaction energies (0.13 and 0.28 eV), whose searches probably found different products. The other 2 weren't compared.", "In a random 44 steps with a whole barrier, a harder search from another seed moved that by a mean 0.04 eV (3%), and lowered no highest saddle by over 0.05 eV, but in two it found only a barrier 0.3 or 0.5 eV (5 or 48%) higher. Of eight with a partial or stray path, it lowered one by 1.05 eV (75% of those barriers' mean). Of 11 with no barrier, it gave a saddle in one. ", "Energies are electronic ones, extrapolated to no smearing, with no zero-point, thermal or entropy terms and no spin–orbit coupling. They hold for this slab and coverage, and the slab's size wasn't varied for this case.", "A lower adsorbed form may still lie nearby. ", "A surface that earlier steps prepared may not be in its lowest form. "], "doubts": ["Some of these results are doubtful; see the notes after them."], "reacting_bonds": {"mechanism_searched": "The reacting Si atom gains F, and the N atom from which it parts gains H.", "site_and_mechanism": "directly", "bonds_to_form": ["Si85–F146", "N94–H147"], "bonds_to_break": ["F146–H147", "Si85–N94"]}, "outcome": "One saddle was found on the path.", "values": [{"quantity": "barrier", "definition": "The energy of the saddle less that of the adsorbed complex. The path itself starts 0.61 eV above the latter, and no barrier between those two was calculated.", "eV": {"r²SCAN+rVV10": 0.78, "CCSD(T) on a cluster": 1.0, "HSE06-D3(BJ)": 0.9, "rev-vdW-DF2": 0.7, "RPBE": 0.82, "ωB97M-V on a cluster": 0.93}, "agreement": "The slab's 3 methods with dispersion span 0.20 eV, or 26% of r²SCAN+rVV10's value.", "zero_point_term_to_add_eV": {"r²SCAN+rVV10": -0.06}}, {"quantity": "saddle's energy from the gas", "definition": "The energy of the saddle less that of the reactants apart. It's negative where the saddle lies below the gas's level.", "eV": {"r²SCAN+rVV10": 0.46, "CCSD(T) on a cluster": 0.82, "HSE06-D3(BJ)": 0.69, "rev-vdW-DF2": 0.45, "RPBE": 0.98, "ωB97M-V on a cluster": 0.72}, "agreement": "The slab's 3 methods with dispersion agree on the sign, and span 0.24 eV, or 52% of r²SCAN+rVV10's value. RPBE, without dispersion, has the same sign as r²SCAN+rVV10.", "zero_point_term_to_add_eV": {"r²SCAN+rVV10": 0.0}}, {"quantity": "reverse barrier", "definition": "The energy of the saddle less that of the path's end.", "eV": {"r²SCAN+rVV10": 2.56, "CCSD(T) on a cluster": 2.8, "HSE06-D3(BJ)": 2.64, "rev-vdW-DF2": 2.36, "RPBE": 3.24, "ωB97M-V on a cluster": 2.71}, "agreement": "The slab's 3 methods with dispersion span 0.28 eV, or 11% of r²SCAN+rVV10's value.", "zero_point_term_to_add_eV": {"r²SCAN+rVV10": -0.12}}, {"quantity": "largest rise", "definition": "Each method's own largest rise from one state to a later one, between the reactants and the products, among the states that it calculated. In r²SCAN+rVV10 it's from the adsorbed complex to the saddle.", "eV": {"r²SCAN+rVV10": 0.78, "CCSD(T) on a cluster": 1.0, "HSE06-D3(BJ)": 0.9, "rev-vdW-DF2": 0.7, "RPBE": 0.98, "ωB97M-V on a cluster": 0.93}, "agreement": "The slab's 3 methods with dispersion span 0.20 eV, or 26% of r²SCAN+rVV10's value.", "zero_point_term_to_add_eV": {"r²SCAN+rVV10": -0.06}}, {"quantity": "adsorption energy", "definition": "The energy of the adsorbed complex less that of the reactants apart. It's negative where the gas binds, before it reacts. Only places near the reacting sites were searched.", "eV": {"r²SCAN+rVV10": -0.32, "CCSD(T) on a cluster": -0.18, "HSE06-D3(BJ)": -0.21, "rev-vdW-DF2": -0.24, "RPBE": 0.15, "ωB97M-V on a cluster": -0.21}, "agreement": "The slab's 3 methods with dispersion agree on the sign, and span 0.11 eV, or 34% of r²SCAN+rVV10's value. RPBE, without dispersion, has the opposite sign to r²SCAN+rVV10.", "zero_point_term_to_add_eV": {"r²SCAN+rVV10": 0.06}}, {"quantity": "reaction energy", "definition": "The energy of the products apart less that of the reactants apart. It's negative where the step releases energy. The surface after was relaxed from this path's end, and may not be in its lowest form.", "eV": {"r²SCAN+rVV10": -1.61, "CCSD(T) on a cluster": -1.41, "HSE06-D3(BJ)": -1.34, "rev-vdW-DF2": -1.43, "RPBE": -2.44, "ωB97M-V on a cluster": -1.42}, "agreement": "The slab's 3 methods with dispersion agree on the sign, and span 0.27 eV, or 17% of r²SCAN+rVV10's value. RPBE, without dispersion, has the same sign as r²SCAN+rVV10.", "zero_point_term_to_add_eV": {"r²SCAN+rVV10": 0.1}}, {"quantity": "reaction energy before anything leaves", "definition": "The energy of the path's end less that of the reactants apart.", "eV": {"r²SCAN+rVV10": -2.1, "CCSD(T) on a cluster": -1.98, "HSE06-D3(BJ)": -1.94, "rev-vdW-DF2": -1.91, "RPBE": -2.27, "ωB97M-V on a cluster": -1.99}, "agreement": "The slab's 3 methods with dispersion agree on the sign, and span 0.19 eV, or 9% of r²SCAN+rVV10's value. RPBE, without dispersion, has the same sign as r²SCAN+rVV10.", "zero_point_term_to_add_eV": {"r²SCAN+rVV10": 0.12}}, {"quantity": "desorption energy of what leaves", "definition": "The energy of the products apart less that of the path's end. It includes the surface's relaxation afterwards, and no barrier to it was searched for.", "eV": {"r²SCAN+rVV10": 0.49, "CCSD(T) on a cluster": 0.56, "HSE06-D3(BJ)": 0.6, "rev-vdW-DF2": 0.48, "RPBE": -0.18, "ωB97M-V on a cluster": 0.57}, "agreement": "The slab's 3 methods with dispersion agree on the sign, and span 0.12 eV, or 24% of r²SCAN+rVV10's value. RPBE, without dispersion, has the opposite sign to r²SCAN+rVV10.", "zero_point_term_to_add_eV": {"r²SCAN+rVV10": -0.01}}], "rate_constants": {"about": "log₁₀ of rates in s⁻¹ over one saddle at one site, by harmonic transition-state theory. Each takes its method's energies, and r²SCAN+rVV10's quantum vibrations of the atoms that the zero-point terms cover, with those under 50 cm⁻¹ raised to that. The spread is that of the methods with dispersion. It isn't the whole error, since tunnelling, other paths, anharmonic motion and the other atoms' entropy are left out. None is given where a barrier is too low for the theory, or from a molecule that the method binds by under 3kT. They haven't been checked against measurements, and aren't rates of growth or etching.", "tables": [{"of": "From the gas over the saddle. It's for a free site and an ideal gas at 1 Torr, and holds while adsorbed molecules mostly desorb again. None is given where they would mostly fill the site.", "rates": [{"celsius": 25, "log10_per_second": {"r²SCAN+rVV10": -5.2, "CCSD(T) on a cluster": -11.2, "HSE06-D3(BJ)": -9.1, "rev-vdW-DF2": -5.0, "RPBE": -13.9, "ωB97M-V on a cluster": -9.5}, "spread_in_decades": 6.2}, {"celsius": 250, "log10_per_second": {"r²SCAN+rVV10": -2.0, "CCSD(T) on a cluster": -5.5, "HSE06-D3(BJ)": -4.2, "rev-vdW-DF2": -1.9, "RPBE": -7.0, "ωB97M-V on a cluster": -4.5}, "spread_in_decades": 3.6}, {"celsius": 600, "log10_per_second": {"r²SCAN+rVV10": -0.3, "CCSD(T) on a cluster": -2.3, "HSE06-D3(BJ)": -1.6, "rev-vdW-DF2": -0.2, "RPBE": -3.2, "ωB97M-V on a cluster": -1.8}, "spread_in_decades": 2.1}]}, {"of": "From the adsorbed complex over the saddle. The molecule can desorb instead, so this doesn't rank gases by how readily they react.", "rates": [{"celsius": 25, "log10_per_second": {"r²SCAN+rVV10": -0.1, "CCSD(T) on a cluster": -3.9, "HSE06-D3(BJ)": -2.1, "rev-vdW-DF2": 1.3, "RPBE": null, "ωB97M-V on a cluster": -2.6}, "spread_in_decades": 5.2}, {"celsius": 250, "log10_per_second": {"r²SCAN+rVV10": 5.0, "CCSD(T) on a cluster": null, "HSE06-D3(BJ)": 3.9, "rev-vdW-DF2": 5.8, "RPBE": null, "ωB97M-V on a cluster": 3.6}}, {"celsius": 600, "log10_per_second": {"r²SCAN+rVV10": 7.8, "CCSD(T) on a cluster": null, "HSE06-D3(BJ)": null, "rev-vdW-DF2": null, "RPBE": null, "ωB97M-V on a cluster": null}}]}, {"of": "Backwards from the path's end over the saddle. The molecule can desorb instead, so this doesn't rank gases by how readily they react.", "rates": [{"celsius": 25, "log10_per_second": {"r²SCAN+rVV10": -30.2, "CCSD(T) on a cluster": -34.2, "HSE06-D3(BJ)": -31.4, "rev-vdW-DF2": -26.9, "RPBE": null, "ωB97M-V on a cluster": -32.7}, "spread_in_decades": 7.3}, {"celsius": 250, "log10_per_second": {"r²SCAN+rVV10": -12.5, "CCSD(T) on a cluster": -14.8, "HSE06-D3(BJ)": -13.2, "rev-vdW-DF2": -10.6, "RPBE": null, "ωB97M-V on a cluster": -13.9}, "spread_in_decades": 4.2}, {"celsius": 600, "log10_per_second": {"r²SCAN+rVV10": -3.0, "CCSD(T) on a cluster": -4.4, "HSE06-D3(BJ)": -3.5, "rev-vdW-DF2": -1.9, "RPBE": null, "ωB97M-V on a cluster": -3.9}, "spread_in_decades": 2.5}]}]}, "notes": ["A separate search over sites and conformers found no product of this equation alone that lies more than 0.05 eV below this path's."], "states": {"about": "All of these are r²SCAN+rVV10's, unless a key names another method. An atom's number is its place in the cell, and a bonded neighbour is any atom within about 1.3 times the sum of the covalent radii, which at a saddle can be a mere contact. Energies count from the surface before the step, with any arriving gas far away. An imaginary wavenumber is from DFT's curvature along a direction that the optimiser's model gave, so its size is roughly a lower limit. Stiff vibrations are the harmonic ones above 1300 cm⁻¹, of the atoms around the reacting bonds alone. A slab's gap and edges are those of the whole thin slab at its k-points, surface states and underside included, so they aren't the material's own. Where a molecule has no bound empty level, its LUMO is a state of its box. The dipole is the whole cell's, and is positive where its positive end is on top. Bader's charges are from VASP's smooth valence density, in basins that critic2 found, and in tests lay up to 0.23 e from those of our DFT code (about 6% of Si's, and 10% of H's). ", "in_order": [{"state": "the surface before the step", "is": "a minimum", "lengths_Å": {"Si85–N94": 1.75}, "bonded_neighbours_Å": {"Si85": "N94 1.75, Cl133 2.04, Cl142 2.04, Cl144 2.07", "N94": "Si85 1.75, Si91 1.77, Si88 1.79"}, "bader_charges_e": {"Si85": 2.93, "N94": -2.27}, "gap_eV": {"r²SCAN+rVV10": 4.62, "HSE06-D3(BJ)": 5.02}, "band_edges_from_the_vacuum_eV": {"r²SCAN+rVV10": {"highest_filled": -6.51, "lowest_empty": -1.89}, "HSE06-D3(BJ)": {"highest_filled": -7.13, "lowest_empty": -2.11}}, "dipole_e_Å": -1.13}, {"state": "the arriving gas", "is": "a molecule of HF", "lengths_Å": {"F146–H147": 0.92}, "stiff_vibrations_per_cm": [4055], "bonded_neighbours_Å": {"F146": "H147 0.92", "H147": "F146 0.92"}, "bader_charges_e": {"F146": -0.77, "H147": 0.77}, "homo_lumo_gap_eV": {"r²SCAN+rVV10": 9.72, "HSE06-D3(BJ)": 10.73}}, {"state": "the adsorbed complex", "is": "a minimum off the path, the lowest that was found with the gas whole, which may lie at another site", "energy_eV": -0.32, "lengths_Å": {"F146–H147": 0.94, "H147–Cl136": 2.02, "F146–H128": 2.08}, "stiff_vibrations_per_cm": [3539], "bonded_neighbours_Å": {"H128": "N104 1.02", "Cl136": "Si88 2.09", "F146": "H147 0.94", "H147": "F146 0.94"}, "bader_charges_e": {"H128": 0.49, "Cl136": -0.74, "F146": -0.82, "H147": 0.77, "sum over the atoms from the gas": -0.05}, "gap_eV": {"r²SCAN+rVV10": 4.61, "HSE06-D3(BJ)": 5.0}, "dipole_e_Å": -1.1}, {"state": "the path's start", "is": "a minimum", "energy_eV": 0.29, "lengths_Å": {"Si85–F146": 2.9, "N94–H147": 1.76, "F146–H147": 0.97, "Si85–N94": 1.79}}, {"state": "the saddle", "is": "a saddle", "energy_eV": 0.46, "lengths_Å": {"Si85–F146": 2.73, "N94–H147": 1.18, "F146–H147": 1.28, "Si85–N94": 1.85}, "angles_deg": {"H147–F146–Si85": 50, "N94–Si85–F146": 60, "F146–H147–N94": 160, "Si85–N94–H147": 87}, "imaginary_wavenumber_per_cm": 387, "stiff_vibrations_per_cm": [1361, 1719], "bonded_neighbours_Å": {"Si85": "N94 1.85, Cl142 2.03, Cl144 2.03, Cl133 2.03", "N94": "H147 1.18, Si85 1.85, Si91 1.86, Si88 1.87", "F146": "none", "H147": "N94 1.18"}, "bader_charges_e": {"Si85": 2.91, "N94": -2.14, "F146": -0.79, "H147": 0.59}, "gap_eV": {"r²SCAN+rVV10": 4.4, "HSE06-D3(BJ)": 4.99}, "dipole_e_Å": -1.09}, {"state": "the path's end", "is": "a minimum", "energy_eV": -2.1, "lengths_Å": {"Si85–F146": 1.59, "N94–H147": 1.01, "F146–H147": 2.21, "Si85–N94": 4.28}, "stiff_vibrations_per_cm": [3567], "bonded_neighbours_Å": {"Si85": "F146 1.59, Cl142 2.00, Cl133 2.00, Cl144 2.01", "N94": "H147 1.01, Si91 1.70, Si88 1.70", "F146": "Si85 1.59", "H147": "N94 1.01"}, "bader_charges_e": {"Si85": 3.01, "N94": -1.99, "F146": -0.85, "H147": 0.47}, "gap_eV": {"r²SCAN+rVV10": 4.61, "HSE06-D3(BJ)": 5.0}, "dipole_e_Å": -0.75}, {"state": "the surface after the step", "is": "a minimum", "lengths_Å": {"N94–H147": 1.01}, "stiff_vibrations_per_cm": [3557], "bonded_neighbours_Å": {"N94": "H147 1.01, Si91 1.70, Si88 1.70", "H147": "N94 1.01"}, "bader_charges_e": {"N94": -1.98, "H147": 0.45}, "gap_eV": {"r²SCAN+rVV10": 4.63, "HSE06-D3(BJ)": 5.0}, "band_edges_from_the_vacuum_eV": {"r²SCAN+rVV10": {"highest_filled": -6.28, "lowest_empty": -1.65}, "HSE06-D3(BJ)": {"highest_filled": -6.9, "lowest_empty": -1.9}}, "dipole_e_Å": -0.94}, {"state": "the leaving gas", "is": "a molecule of SiCl₃F", "lengths_Å": {"Si85–F146": 1.57}, "bonded_neighbours_Å": {"Si85": "F146 1.57, Cl133 2.01, Cl142 2.01, Cl144 2.01", "F146": "Si85 1.57"}, "bader_charges_e": {"Si85": 3.03, "F146": -0.83}, "homo_lumo_gap_eV": {"r²SCAN+rVV10": 7.5, "HSE06-D3(BJ)": 8.21}}]}, "structures": {"about": "Positions in Å of the reacting groups and the atoms that hold them, with the vacuum along +z. The minima and saddles are r²SCAN+rVV10's. The slab is periodic in its plane, so two bonded atoms may be printed a cell apart.", "the path's start": "Si85 2.27 3.86 15.66; Si88 3.99 4.04 13.13; Si91 1.17 5.21 13.12; N94 2.33 4.02 13.88; Cl133 2.53 5.59 16.70; Cl142 0.54 2.98 16.30; Cl144 3.66 2.54 16.37; F146 2.05 1.36 14.21; H147 2.01 2.29 13.98", "the saddle": "Si85 2.26 3.74 15.69; Si88 4.02 4.04 13.11; Si91 1.13 5.20 13.10; N94 2.31 3.95 13.85; Cl133 2.49 5.48 16.71; Cl142 0.52 2.88 16.30; Cl144 3.69 2.46 16.36; F146 2.06 1.55 14.08; H147 2.07 2.80 13.78", "the path's end": "Si85 2.32 1.30 16.65; Si88 3.94 4.01 13.03; Si91 1.16 5.16 13.01; N94 2.26 3.89 13.23; Cl133 2.31 3.19 17.31; Cl142 0.65 0.33 17.18; Cl144 3.97 0.31 17.23; F146 2.36 1.35 15.05; H147 1.92 3.10 13.78"}, "notes_on_the_results": {"doubts": ["The layer is crowded, with a Cl of the reacting atom 3.24 Å from another atom's, and the energies include that strain or its relief.", "The crystal's own narrow channels run straight through the slab, to its held back. Its lowest empty level lies at its back.", "The path's start lies 0.61 eV above the adsorbed complex. No path up to it was converged, so a higher saddle may lie there."]}, "run_times": ["search for the lowest product with the learned potential PET-MAD and D3(BJ), 4 runs (143 to 147 atoms): 307 to 847 s each on 16 vCPUs (AMD EPYC).", "relaxations with the learned potential PET-MAD and D3(BJ) (145 atoms): 517 s on 8 vCPUs (AMD EPYC).", "search for the step's paths with the learned potential PET-MAD and D3(BJ) (147 atoms): 2,631 s on 16 vCPUs (AMD EPYC).", "starts for a second search with the learned potential PET-MAD and D3(BJ) (147 atoms): 459 s on 8 vCPUs (AMD EPYC).", "searches for saddles and their ends with a learned potential, and not DFT (147 atoms): 34 s on one shared H100.", "single points on a second search's paths with the learned potential PET-MAD and D3(BJ) (147 atoms): 107 s on 4 vCPUs (AMD EPYC).", "first guesses at the step's saddles with the learned potential PET-MAD and D3(BJ) (147 atoms): 698 s on 16 vCPUs (AMD EPYC).", "relaxations with a learned potential, and not DFT (142 atoms): 13 s on one shared H100.", "checks of the proposed structures with the learned potential PET-MAD and D3(BJ) (147 atoms): 69 s on 8 vCPUs (Intel Xeon).", "search for adsorbed complexes with the learned potential PET-MAD and D3(BJ) (147 atoms): 493 s on 16 vCPUs (AMD EPYC).", "single points of a molecule or a capped cluster in HSE06-D3(BJ), ωB97M-V, r²SCAN+rVV10, in a triple-zeta basis, in PySCF, 7 runs (2 to 15 atoms): 10 to 130 s each on 8 vCPUs (AMD EPYC, Intel Xeon).", "CCSD(T) of a molecule or a capped cluster in a triple-zeta basis, with MP2 in a quadruple-zeta one, in PySCF, 4 runs (13 to 15 atoms): 322 to 491 s each on 16 vCPUs (AMD EPYC, Intel Xeon).", "CCSD(T) of a molecule or a capped cluster in a triple-zeta basis, with MP2 in a quadruple-zeta one, in PySCF, 3 runs (2 to 10 atoms): 10 to 32 s each on 8 vCPUs (AMD EPYC, Intel Xeon)."]}